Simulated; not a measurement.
{"formula": "YTaC2", "space_group": "Pnma", "property": "band gap", "method": {"name": "HSE06, without phonons or spin–orbit coupling", "program": "dft", "known_error": "In our tests HSE06 closed several narrow gaps, of up to 0.3 eV, and an optical one of 0.75 eV. A zero can also be false where the real crystal has a lower symmetry."}, "structure": {"cell": {"a": 5.752, "b": 3.5, "c": 11.032}, "sites": [["Y", "4c", 0.0854, 0.25, 0.14], ["Ta", "4c", 0.4045, 0.25, 0.8924], ["C", "4c", 0.1488, 0.25, 0.7523], ["C", "4c", 0.2193, 0.25, 0.4816]], "relaxed_in": "r²SCAN", "starting_structure": "a calculated one from the Alexandria database"}, "values": {"band_gap_eV": 0.0, "band_gap_with_spin_orbit_eV": null}, "ground_state": {"method": "r²SCAN", "program": "dft", "energy_above_hull_meV_per_atom": 33, "band_gap_eV": 0.0, "band_gap_with_spin_orbit_eV": 0.0, "magnetic_order": "none"}, "notes_on_the_results": {"notes": ["HSE06 with spin–orbit coupling wasn't run, since so plain a metal would have no gap with it either.", "The remaining notes are on the crystal's structure and ground state.", "The crystal lies 33 meV per atom above another structure of this formula, one from Alexandria in space group R-3m."]}, "run_times": {"this_property": ["HSE06 single point with band energies (16 atoms, 64 k-points, bands at 7 k-points): 28 s on 16 vCPUs (AMD EPYC)."]}}